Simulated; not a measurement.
{"formula": "La4Co3O9", "space_group": "Pnma", "property": "band gap", "method": {"name": "HSE06, without phonons or spin–orbit coupling", "program": "dft", "known_error": "In our tests on 44 magnetic insulators of 3d metals, HSE06 missed the measured gap, mostly an edge of absorption, by 0.7 eV on average, and was usually too wide."}, "notes": ["Excitations within a partly filled d shell can absorb light far below this gap.", "The remaining notes are on the crystal's structure and ground state.", "r²SCAN+U can choose the wrong magnetic order, or give one to a crystal that really has none."], "structure": {"cell": {"a": 5.471, "b": 28.397, "c": 5.7}, "sites": [["La", "8d", 0.2579, 0.0496, 0.0157], ["La", "8d", 0.2349, 0.1724, 0.9814], ["Co", "4c", 0.2036, 0.25, 0.4422], ["Co", "8d", 0.2489, 0.1102, 0.4993], ["O", "4c", 0.3383, 0.25, 0.1132], ["O", "8d", 0.0147, 0.6187, 0.7377], ["O", "8d", -0.0073, 0.6027, 0.2421], ["O", "8d", 0.2168, 0.6892, 0.0767], ["O", "8d", 0.2616, 0.5305, 0.9313]], "relaxed_in": "r²SCAN+U (U = 2.3 eV on Co)", "starting_structure": "a calculated one from the Materials Project"}, "values": {"band_gap_eV": 3.28, "gap_type": "direct", "valence_top_at": "Γ", "conduction_bottom_at": "Γ", "least_direct_gap_eV": 3.28, "sizes_of_the_largest_moments_within_atomic_spheres_μB": {"Co": 2.52}}, "ground_state": {"method": "r²SCAN+U", "program": "dft", "energy_above_hull_meV_per_atom": 20, "band_gap_eV": 2.45, "magnetic_order": "antiferromagnetic"}, "run_times": {"this_property": ["HSE06 single point with band energies (64 atoms, 9 k-points, bands at 3 k-points, spin-polarised): 3.5 min on 32 vCPUs (AMD EPYC)."]}}